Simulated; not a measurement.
{"formula": "CrB4", "space_group": "Pnnm", "property": "lattice thermal conductivity", "of": {"temperature_K": 300}, "method": {"name": "the phonons' Boltzmann equation with three-phonon, four-phonon and isotope scattering but none by electrons, and wave-like tunnelling between branches, on forces from r²SCAN", "program": "The DFT code, phono3py 4.13 and FourPhonon 1.3, with our own scripts for the force constants", "known_error": "In our test on six metals, against the lattice's part in published calculations that have the electrons' scattering, three came within 15% and three were about 2 to 4 times too high, and four carbides and nitrides that we checked for their high values were 4 to 9 times too high."}, "notes": ["The conductivity is a mean over directions, for the perfect lattice as it is at 0 K, whether or not that survives to this temperature.", "The force constants were fitted to the forces in 128 randomly displaced supercells, without the long-range forces of Born charges, which need a gap.", "In r²SCAN the crystal has no gap, or one of under 0.1 eV. Heat that electrons carry, which is most of a good metal's, is left out, and so is their scattering of phonons. In our test, InAs, InSb and black phosphorus, whose calculated gaps are under 0.1 eV, came within 13% of their measured conductivities. Cu, TiC and θ-TaN came within 15% of the lattice's part in published calculations that have that scattering, but W was 4 times as high. Al was about 2 to 3.5 times as high as published even without it.", "The strongest bonds set the cubic forces' share, which says little of a loosely held atom.", "The carriers' medians are weighted by the heat that each mode carries, and that of the free path needn't be the product of the other two. These medians follow whichever modes still carry the heat, so more scattering can raise them.", "Branches are counted from the lowest at each wavevector.", "The phonons' mesh has 945 wavevectors, and a listed mode's share of the heat is that of all its equivalent wavevectors together. The modes nearest Γ also stand for the longer waves that the mesh misses, so their shares, and those of the lowest frequencies, depend on the mesh.", "The grains' walls are taken to scatter every phonon.", "The heat capacity and the diffusivity too are the vibrations' alone.", "The supercells' electrons are smeared by 0.2 eV, which weakens any anomaly that comes from the Fermi surface.", "Wavevectors q are in the reciprocal axes of the conventional cell."], "values": {"conductivity_W_per_m_K": 73, "conductivity_by_axis_W_per_m_K": {"a": 65, "b": 80, "c": 73}, "isotopically_pure_conductivity_W_per_m_K": 81, "conductivity_in_100_nm_grains_W_per_m_K": 35, "lattice_thermal_diffusivity_mm2_per_s": 23, "isochoric_heat_capacity_MJ_per_m3_K": 3.13, "heat_carriers": {"median_free_path_nm": 120, "median_speed_km_per_s": 7.0, "median_lifetime_ps": 16, "percent_of_heat_capacity_that_carries_half_the_heat": 1.5}, "frequency_below_which_heat_is_carried_cm-1": {"50%": 186, "90%": 346}, "percent_of_heat_by_frequency_cm-1": {"0 to 100": 18, "100 to 150": 20, "150 to 200": 17, "200 to 250": 16, "250 to 300": 12, "300 to 350": 8, "350 to 400": 3, "400 to 450": 2, "over 450": 4}, "percent_of_heat_by_branch": {"1": 34, "2": 26, "3": 25, "4": 3, "5": 4, "6": 1, "7 to 30": 6}, "modes_that_carry_the_most_heat": [{"branch": 3, "at": "q = (0, 1/7, 1/15)", "equivalent_wavevectors": 4, "frequency_cm-1": 150, "speed_km_per_s": 13, "lifetime_ps": 32, "percent_of_heat": 2.7}, {"branch": 3, "at": "q = (0, 1/7, 0)", "equivalent_wavevectors": 2, "frequency_cm-1": 126, "speed_km_per_s": 14, "lifetime_ps": 38, "percent_of_heat": 2.5}, {"branch": 3, "at": "q = (1/9, 1/7, 1/15)", "equivalent_wavevectors": 8, "frequency_cm-1": 172, "speed_km_per_s": 12, "lifetime_ps": 19, "percent_of_heat": 2.3}, {"branch": 3, "at": "q = (1/9, 0, 0)", "equivalent_wavevectors": 2, "frequency_cm-1": 91, "speed_km_per_s": 11, "lifetime_ps": 62, "percent_of_heat": 2.3}, {"branch": 3, "at": "q = (0, 0, 1/15)", "equivalent_wavevectors": 2, "frequency_cm-1": 83, "speed_km_per_s": 10, "lifetime_ps": 72, "percent_of_heat": 2.2}, {"branch": 3, "at": "q = (1/9, 1/7, 0)", "equivalent_wavevectors": 4, "frequency_cm-1": 150, "speed_km_per_s": 12, "lifetime_ps": 22, "percent_of_heat": 1.7}, {"branch": 1, "at": "q = (1/9, 1/7, 1/15)", "equivalent_wavevectors": 8, "frequency_cm-1": 102, "speed_km_per_s": 7.0, "lifetime_ps": 34, "percent_of_heat": 1.6}, {"branch": 1, "at": "q = (1/9, 0, 1/15)", "equivalent_wavevectors": 4, "frequency_cm-1": 76, "speed_km_per_s": 6.8, "lifetime_ps": 67, "percent_of_heat": 1.5}], "heat_capacity_weighted_anharmonic_linewidth_percent_of_frequency": 0.27, "cubic_forces_at_classical_thermal_displacements_percent_of_harmonic": 13, "four_phonon_percent_of_heat_carrying_phonons_scattering": 3, "tunnelling_percent_of_conductivity": 0}, "structure": {"cell": {"a": 4.705, "b": 5.445, "c": 2.846}, "sites": [["Cr", "2a", 0, 0, 0], ["B", "4g", 0.1633, 0.3683, 0], ["B", "4g", 0.2256, 0.6804, 0]], "relaxed_in": "r²SCAN", "starting_structure": "a calculated one from the Materials Project"}, "ground_state": {"method": "r²SCAN", "program": "dft", "energy_above_hull_meV_per_atom": 0, "magnetic_order": "none"}, "notes_on_the_results": {"notes": ["The conductivity would be 3% higher without four-phonon scattering, and unchanged in the relaxation-time approximation.", "Our own correction for the longest sound waves, which phono3py's mesh samples poorly, gives 12% of the conductivity.", "A separate calculation of its harmonic spectrum, by frozen waves, found no imaginary mode at its own wavevectors."]}, "run_times": {"this_property": ["Drawing of randomly displaced supercells: 2 s on 4 vCPUs (AMD EPYC).", "r²SCAN single point, 132 runs: from 7 s (30 atoms, 80 k-points) to 1.7 min (50 atoms, 5×5×5 k-mesh) on 16 vCPUs, summing to 64 min.", "phono3py and FourPhonon, phonon Boltzmann transport with three-phonon scattering and randomly sampled four-phonon processes, after a fit of force constants to given forces (10 atoms, 945 three-phonon q-points): 97 s on 16 vCPUs (AMD EPYC).", "Together these used 17 vCPU-hours."]}}